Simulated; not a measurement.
{"formula": "Na4Y3CrS8", "space_group": "R-3m", "property": "magnetocrystalline anisotropy and orbital moments", "method": {"name": "r²SCAN with spin–orbit coupling, in the projected form, by second variation", "program": "dft", "known_error": "On insulators with first-row d³ or high-spin d⁵ ions in our tests, it missed the measured anisotropy by up to 0.35 meV per magnetic atom. On eight of those in the DFT code, second variation missed by up to 0.13 meV, which was half of that crystal's measured value, and gave the wrong sign for one with a tiny anisotropy. r²SCAN has no unique form for spins that can tilt. On 60 random magnets with small cells, in the DFT code but with older PAW data and coarser k-meshes, the spin–orbit part in its multicollinear form, which we trust less, differed from the projected form's by a median of 21%, and had the other sign for 6. In the projected form, second variation came within 10% of self-consistent runs for 56 of the 58 of those that had both."}, "notes": ["These values belong to the calculated collinear order, which may well not be the real one, and another order would have others.", "The anisotropy is for 0 K, and includes the dipolar energy. We haven't tested the orbital moments against measurements.", "The remaining notes are on the crystal's structure and ground state.", "r²SCAN can choose the wrong magnetic order, or give one to a crystal that really has none."], "caution": "The crystal's structure or ground state is in some doubt; see the notes after the results.", "structure": {"cell": {"a": 7.757, "c": 19.83}, "sites": [["Na", "3a", 0, 0, 0], ["Na", "9e", 0.5, 0, 0], ["Y", "9d", 0.5, 0, 0.5], ["Cr", "3b", 0, 0, 0.5], ["S", "6c", 0, 0, 0.2438], ["S", "18h", 0.1553, 0.8447, 0.573]], "relaxed_in": "r²SCAN", "starting_structure": "a calculated one from the Alexandria database"}, "values": {"anisotropy_constant_MJ_per_m3": 0.011, "anisotropy_energy_meV_per_magnetic_atom": 0.024, "easy_axis": "[−0.08 −0.16 1]", "hard_axis": "[0.50 1 0.02]", "direction_is_clear_of_the_known_error": false, "orbital_moments_μB": {"spins along [−0.08 −0.16 1]": {"Cr": -0.02}, "spins along a": {"Cr": -0.019}}}, "ground_state": {"method": "r²SCAN", "program": "dft", "energy_above_hull_meV_per_atom": 49, "magnetic_order": "antiferromagnetic"}, "notes_on_the_results": {"notes": ["In the calculated order, spins are opposed in 2/3 of the Cr–Cr pairs at 7.76 Å and in 2/3 at 7.98 Å. The real crystal's pattern can be another.", "Spin–orbit coupling is added to the collinear state by second variation. In r²SCAN the spin moments within atomic spheres are Cr ±2.89 μB. Without spin–orbit coupling, and on a rough k-mesh, the gap is about 1.8 eV.", "The easiest direction comes out as [−0.08 −0.16 1]. Spins along a cost 0.0244 meV per magnetic atom more, and along [0.50 1 0.02], the hardest, 0.0272. The barrier between the first two is K = 0.0114 MJ/m³. K is less than semilocal functionals usually miss by in an insulator, so which direction is easier isn't settled. The order has less symmetry than the crystal, and this is for the domain whose spins are reversed by the shortest step along [110] and kept by that along a.", "In meV per magnetic atom, the energy along a less that along [−0.08 −0.16 1] is made of +0.0253 from spin–orbit coupling in second variation and −0.0009 from the dipolar fields between the atoms (without a sample's shape). Half the change in each element's spin–orbit energy is Na −0.0001, Y +0.0008, Cr +0.0245, S +0.0002. That splits what two elements cause together equally between them, and would add up to the first part if second order were exact.", "Orbital moments are means over a site's atoms, projected on orthogonalised (Löwdin) atomic orbitals, in second variation, and positive where parallel to the atom's spin.", "The dipolar part is summed over the spin density of the run without spin–orbit coupling. It leaves out each atom's field on itself, taking an atom to be all the points that lie nearest to it. With touching spheres as the atoms, it would be −0.0004 meV per magnetic atom, in place of −0.0009.", "In its projected form, r²SCAN sees the spin density only along the direction that is being tested, so a tilt of the spins away from that direction has no exchange field.", "The finest k-mesh has 144 points, with a smearing of 0.05 eV. The directions are compared by their free energies at that smearing. The PAW data and the cutoff, of 528 eV, are the defaults of the DFT code.", "The remaining notes are on the crystal's structure and ground state.", "Without a U, the gap in r²SCAN of a compound with moments on an open d shell can be several times too narrow."]}, "run_times": {"this_property": ["r²SCAN single point (32 atoms, 18 k-points, spin-polarised): 33 s on 8 vCPUs (Intel Xeon).", "NumPy and SciPy, dipolar sum over the spin density: 34 s on 8 vCPUs (Intel Xeon).", "r²SCAN single point with force-theorem magnetic anisotropy, continued from the converged state, 2 runs (32 atoms, 18 k-points, spin-polarised): 81 s and 4.8 min (144-point k-mesh for the non-self-consistent bands) on 8 vCPUs (Intel Xeon).", "Together these used 59 vCPU-minutes."]}}